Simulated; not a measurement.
{"formula": "RbK4AuP2", "space_group": "P6_3/mmc", "property": "effective masses", "method": {"name": "r²SCAN+rVV10 without spin–orbit coupling or phonons, as the bare bands' conductivity masses, averaged over each edge's carriers at 300 K", "program": "The DFT code and BoltzTraP2 26.3.1", "known_error": "We have no test on bands as narrow as its holes', whose masses depend strongly on the functional, and whose real carriers often hop as small polarons, while in our tests the electrons' masses of 12 semiconductors were 8% off HSE06's."}, "notes": ["A carrier's mass is the harmonic mean over directions.", "The distance to the next band is the least at one k-point, among the states within 0.1 eV of the edge."], "caution": "The crystal's structure or ground state is in some doubt; see the notes after the results.", "structure": {"cell": {"a": 5.661, "c": 18.643}, "sites": [["Rb", "2c", "1/3", "2/3", 0.25], ["K", "4e", 0, 0, 0.1443], ["K", "4f", "1/3", "2/3", 0.0485], ["Au", "2d", "1/3", "2/3", 0.75], ["P", "4f", "1/3", "2/3", 0.6217]], "relaxed_in": "r²SCAN+rVV10", "starting_structure": "a calculated one, made by putting other elements into a structure from the Materials Project or the Crystallography Open Database and relaxing it with the learned potential PET-OMat"}, "values": {"electron_mass_mₑ": 0.31, "electron_masses_by_direction_mₑ": {"in the ab plane": 0.39, "along c": 0.22}, "electron_density_of_states_mass_mₑ": 0.32, "effective_density_of_conduction_states_at_300_K_per_cm3": 4.6e+18, "conduction_bottom_at": "Γ", "distance_to_the_next_conduction_band_eV": 0.67, "hole_mass_mₑ": 3.9, "hole_masses_by_direction_mₑ": {"in the ab plane": 3.0, "along c": 9.9}, "hole_density_of_states_mass_mₑ": 11, "effective_density_of_valence_states_at_300_K_per_cm3": 9.7e+20, "valence_top_at": "M", "distance_to_the_next_valence_band_eV": 0.0}, "ground_state": {"method": "r²SCAN+rVV10", "program": "dft", "energy_above_hull_meV_per_atom": 0, "magnetic_order": "none"}, "notes_on_the_results": {"notes": ["The remaining notes are on the crystal's structure and ground state.", "At its size, the gap in r²SCAN+rVV10 is typically 20 to 40% too narrow, by our tests, and can be under half the real one."]}, "run_times": {"this_property": ["r²SCAN+rVV10 single point with band energies, 6 runs (16 atoms, 72 k-points): from 7 s (bands at 10 k-points) to 59 s (bands at 320 k-points) on 16 vCPUs, summing to 2.3 min.", "r²SCAN+rVV10 single point with band energies (16 atoms, 72 k-points, bands at 1 k-point): 24 s on 4 vCPUs (Intel Xeon).", "BoltzTraP2, band interpolation and Boltzmann transport (16 atoms, 6 bands, 137 irreducible k-points): 11 s on 4 vCPUs (AMD EPYC).", "Together these used 40 vCPU-minutes."]}}